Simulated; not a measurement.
{"formula": "Na3U2VS6", "space_group": "C2/m", "property": "magnetic ground state among collinear orders", "method": {"name": "r²SCAN", "program": "dft", "known_error": "On compounds of Ce, Yb and the actinides in our tests, it told rightly whether a magnet has a net moment or is an antiferromagnet in 29 of 41, and gave moments to 30 of 43 that have no magnetic order. Its competing phases and elements may have used any of our builds. Put on one zero, their energies agreed within 0.13 meV per atom in nine of ten, but about one magnetic run in fifty ended in another state."}, "notes": ["The moments are spins alone, and a site's is that within a sphere whose radius is about 0.4 of its atom's shortest bond.", "A label such as S1 counts that element's sites, in the structure's order.", "The values with spin–orbit coupling rest on a further run, with no atom moved and the spins started along c. All the others leave it out. A small change in an actinide's spin doesn't show that the coupling matters little.", "A partly filled 5f shell has several states in r²SCAN, and a calculation can end in one that is up to 0.1 eV per atom above the lowest, with another gap and another ranking of the magnetic orders.", "The moments on uranium are the spins alone, without the orbital moment, which opposes the spin and is usually as large or larger. The real moments on uranium, and their order, may be quite different, or they may vanish.", "r²SCAN puts the filled 5f levels of uranium too high and the empty ones too low, so the real gap may be much wider than r²SCAN's."], "caution": "Some of these results are doubtful; see the notes after them.", "values": {"magnetic_order": "antiferromagnetic", "kind_of_order_is_decided_in_this_method": true, "net_moment_μB_per_formula_unit": 0.0, "site_moments_μB": {"U": [2.25, -2.25], "V": [2.39, -2.39], "S1": [0.03, -0.03], "S2": [0.04, -0.04]}, "with_spin_orbit": {"sizes_of_spin_moments_μB": {"U": 2.11, "V": 2.39}}, "without_it_on_the_same_k_points": {"sizes_of_spin_moments_μB": {"U": 2.25, "V": 2.39}}, "list_of_orders": [{"order": "spins opposed in none of the U–V pairs at 3.89 Å, all at 7.03 Å and all of the V–V pairs at 7.03 Å", "energy_meV_per_magnetic_atom": -0.2}, {"order": "parallel spins", "energy_meV_per_magnetic_atom": 0}, {"order": "the ground state's order (spins opposed in 1/4 of the U–V pairs at 3.89 Å, 3/4 at 7.03 Å and all of the V–V pairs at 7.03 Å)", "energy_meV_per_magnetic_atom": 2.3}, {"order": "spins opposed in all of the U–V pairs at 3.89 Å, all at 7.03 Å and none of the V–V pairs at 7.03 Å", "energy_meV_per_magnetic_atom": 33}, {"order": "U opposed to V (spins opposed in all of the U–V pairs at 3.89 Å, all at 7.03 Å and none of the V–V pairs at 7.03 Å)", "energy_meV_per_magnetic_atom": 71}]}, "structure": {"cell": {"a": 6.754, "b": 11.805, "c": 7.012, "beta": 108.72}, "sites": [["Na", "2a", 0, 0, 0], ["Na", "4g", 0, 0.3335, 0], ["U", "4h", 0, 0.1663, 0.5], ["V", "2d", 0, 0.5, 0.5], ["S", "4i", 0.259, 0, 0.7249], ["S", "8j", 0.2349, 0.3413, 0.7257]], "relaxed_in": "r²SCAN", "starting_structure": "a calculated one from the Alexandria database"}, "ground_state": {"method": "r²SCAN", "program": "dft", "energy_above_hull_meV_per_atom": 19}, "notes_on_the_results": {"notes": ["By their coarse meshes of k-points, the list's energies can be several meV off.", "Spins are opposed in 1/4 of the U–V pairs at 3.91 Å and in 1/3 of the U–U pairs at 3.92 Å.", "This is the lowest state found from 15 collinear starts. The list's distances and energies, per U or V atom, are from rougher runs with fewer k-points, on the structure relaxed from parallel spins. With the two compared states relaxed and with the full k-points, this state lies 3.3 meV per U or V atom below parallel spins. The order that is lowest in the list ends 3.1 meV per U or V atom above this one. The list leaves out further states, from +9.9 up. In the list, the states at −0.2 and 0 are metals.", "In its magnetic order, a distortion strains the crystal by up to 0.7% and shifts atoms by up to 0.02 Å, which is averaged out in the structure that is given. Before that averaging, U has 6 S at 2.73 to 2.80 Å; V has 6 S at 2.60 to 2.65 Å.", "The ground state's band edges weren't searched for again with spin–orbit coupling, so its gap with that may be too wide."]}}